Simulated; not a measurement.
{"formula": "K3TbDy2O6", "space_group": "C2/m", "property": "effective masses", "method": {"name": "r²SCAN without spin–orbit coupling or phonons, as the bare bands' conductivity masses, averaged over each edge's carriers at 300 K", "program": "Our DFT code and BoltzTraP2 26.3.1", "known_error": "We have no test with 4f electrons in the core, and in our tests against HSE06 with spin–orbit coupling, r²SCAN's mean masses were 8% off for the electrons of 12 semiconductors and 13% off for the holes of nine, which were mostly too light."}, "notes": ["A carrier's mass is the harmonic mean over directions.", "The distance to the next band is the least at one k-point, among the states within 0.1 eV of the edge.", "Real 4f levels, which are left out, can lie within the gap, and then take the place of a band edge.", "Coordinates of k are in the reciprocal axes of the conventional cell.", "The remaining notes are on the crystal's structure and ground state.", "Tb and Dy are calculated as trivalent, with their 4f electrons held in the core, so those moments and levels are left out. Their PAW files are pslibrary's, regenerated with an added f projector that was set by agreement with VASP.", "Tb's filled 4f level can really lie above the anions' bands, and narrow the gap greatly.", "The gap in r²SCAN is usually too narrow, unless a real 4f level lies inside it."], "structure": {"cell": {"a": 5.994, "b": 10.383, "c": 6.511, "beta": 107.87}, "sites": [["K", "2a", 0, 0, 0], ["K", "4g", 0, 0.3331, 0], ["Tb", "2d", 0, 0.5, 0.5], ["Dy", "4h", 0, 0.1667, 0.5], ["O", "4i", 0.2272, 0, 0.6866], ["O", "8j", 0.2297, 0.3325, 0.6866]], "relaxed_in": "r²SCAN", "starting_structure": "a calculated one from the Alexandria database"}, "values": {"electron_mass_mₑ": 0.67, "electron_density_of_states_mass_mₑ": 1.5, "effective_density_of_conduction_states_at_300_K_per_cm3": 4.6e+19, "conduction_bottom_at": "zone-boundary point k = (0, 1, 0)", "distance_to_the_next_conduction_band_eV": 0.75, "hole_mass_mₑ": 2.1, "hole_masses_by_direction_mₑ": {"along a": 1.6, "along b": 1.6, "normal to the ab plane": 7.2}, "hole_density_of_states_mass_mₑ": 4.1, "effective_density_of_valence_states_at_300_K_per_cm3": 2.1e+20, "valence_top_at": "Γ", "distance_to_the_next_valence_band_eV": 0.0}, "ground_state": {"method": "r²SCAN", "program": "our DFT code", "energy_above_hull_meV_per_atom": 0, "magnetic_order_without_4f_moments": "none"}, "notes_on_the_results": {"notes": ["Two bands meet at the valence top, to within 5 meV."]}, "run_times": {"this_property": ["Our DFT code, r²SCAN single point with band energies, 5 runs (12 atoms, 48 k-points): from 9 s (bands at 265 k-points) to 17 s (bands at 280 k-points) on 16 vCPUs (Intel Xeon), summing to 58 s.", "BoltzTraP2, band interpolation and Boltzmann transport (12 atoms, 8 bands, 593 irreducible k-points): 9 s on 4 vCPUs (AMD EPYC).", "Together these used 16 vCPU-minutes."]}}